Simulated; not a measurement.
{"formula": "InSbTe3", "space_group": "R3m", "property": "band gap", "method": {"name": "HSE06, without phonons or spin–orbit coupling, but for the values that name the coupling", "program": "dft"}, "notes": ["HSE06's band edges were sought on its k-mesh, at points where the ground state's bands lie at or near their edges, and where its own levels pointed to a narrower gap. So a place that symmetry doesn't fix is usually taken from those bands, and is only rough.", "The change that spin–orbit coupling makes to the gap is from HSE06 made self-consistent with it.", "The gap with the coupling is the one to compare with measurement.", "In our tests on 16 gaps under 4 eV, HSE06 with the coupling was 0.2 eV narrower than measured on average, and it can be 1 eV narrower in an ionic crystal.", "Coordinates of k are in the reciprocal axes of the conventional cell."], "structure": {"cell": {"a": 4.277, "c": 30.42}, "sites": [["In", "3a", 0, 0, 0], ["Sb", "3a", 0, 0, 0.205], ["Te", "3a", 0, 0, 0.3826], ["Te", "3a", 0, 0, 0.604], ["Te", "3a", 0, 0, 0.8165]], "relaxed_in": "r²SCAN+rVV10", "starting_structure": "a calculated one, made by putting other elements into a structure from the Materials Project or the Crystallography Open Database and relaxing it with the learned potential PET-OMat"}, "values": {"band_gap_eV": 0.3, "gap_type": "indirect", "valence_top_at": "near k = (0, 0.07, 1.41)", "conduction_bottom_at": "near k = (0, 0.43, 0.5)", "least_direct_gap_eV": 0.87, "least_direct_gap_at": "zone-boundary point k = (0, 0, 1.5)", "band_gap_with_spin_orbit_eV": 0.14, "least_direct_gap_with_spin_orbit_eV": 0.67}, "ground_state": {"method": "r²SCAN+rVV10", "program": "dft", "energy_above_hull_meV_per_atom": 12, "band_gap_eV": 0.11, "band_gap_with_spin_orbit_eV": 0.0, "magnetic_order": "none"}, "notes_on_the_results": {"on_the_method": {"known_error": "In our tests on 27 semiconductors to which it gave under 1 eV, HSE06 missed the measured gap by 0.2 eV on average."}}, "run_times": {"this_property": ["HSE06 single point with band energies, 3 runs (5 atoms): from 14 s (32 k-points, bands at 2 k-points) to 72 s (100 k-points, bands at 8 k-points) on 16 vCPUs (AMD EPYC), summing to 2.1 min.", "HSE06+SOC single point with band energies (5 atoms, 32 k-points, bands at 2 k-points): 93 s on 16 vCPUs (Intel Xeon).", "Together these used 59 vCPU-minutes."]}}